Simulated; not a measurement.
{"formula": "Ca2AlMoO6", "space_group": "P2_1/c", "property": "surface energy and band edges", "of": {"face": "(0 0 1)", "terminations": ["Ca2O2, with 2 O at 1.62 Å beneath it as cut", "2 O, with AlMo at 0.28 Å beneath it as cut"]}, "method": {"name": "r²SCAN+U (U = 2.7 eV on Mo) on a slab, with HSE06 for the band edges that are marked so", "program": "dft", "known_error": "Magnets with a gap are untested, and on ten faces of other crystals ionisation energies were on average 0.8 eV too low in r²SCAN and 0.4 eV off in HSE06, and up to 1.7 and 1.1 too low. No slab in those tests had a U."}, "notes": ["The slab was started in the crystal's magnetic order, and no other was tried at the face.", "The band edges are the crystal's own, and leave out the face's states in the gap, which either side may hold.", "The moments are sizes, for each element's outermost atoms, however deep those lie. Each is within a sphere whose radius is about 0.4 of its atom's shortest bond, so a change in that bond at the face changes the value by that alone.", "The cut breaks 21.0 Ca–O (2.35 to 2.66 Å), 3.5 Al–O (1.89 Å) and 3.5 Mo–O (2.00 Å) bonds per nm², for the two new faces together.", "The slab's two sides differ, so its energy and stress are their means, and any pair of numbers is in the order of the terminations.", "The slab is bare and stoichiometric. A learned potential (PET-OMat) chose its cut and starting positions, from which r²SCAN+U relaxed it, with its middle held. A reconstruction may have been missed.", "The remaining notes are on the crystal's structure and ground state.", "The gap in r²SCAN+U may be too narrow, but a U on Mo or W can also open a gap in a crystal that is really a metal.", "r²SCAN+U can choose the wrong magnetic order, or give one to a crystal that really has none.", "A U can give moments to a compound with one d electron that really has none, as it does the metal SrVO₃, and VO₂, whose ions really pair."], "caution": "Some of these results are doubtful; see the notes after them.", "values": {"mean_surface_energy_J_per_m2": 1.36, "ionisation_energy_eV": [3.11, 4.96], "electron_affinity_eV": [2.02, 3.87], "ionisation_energy_hse06_eV": [3.16, 5.14], "electron_affinity_hse06_eV": [1.61, 3.59], "filled_surface_states_above_valence_top_eV": 0.35, "mean_tensile_surface_stress_averaged_over_directions_N_per_m": 1.1, "outer_atoms_move_out_from_slab_middle_A": [{"O": {"least": -0.1, "greatest": 0.04}, "Ca": -0.22}, {"O": {"least": -0.07, "greatest": 0.05}}], "moment_within_spheres_of_topmost_atoms_μB": [{"Mo": 0.52}, {"Mo": 0.49}], "their_moment_within_spheres_in_the_crystal_μB": [{"Mo": 0.53}, {"Mo": 0.53}]}, "structure": {"cell": {"a": 5.328, "b": 5.372, "c": 9.264, "beta": 124.63}, "sites": [["Ca", "4e", 0.2402, 0.0378, 0.7467], ["Al", "2a", 0, 0, 0], ["Mo", "2d", 0.5, 0, 0.5], ["O", "4e", 0.1635, 0.2191, 0.4603], ["O", "4e", 0.2566, 0.7148, 0.4651], ["O", "4e", 0.3144, 0.0164, 0.2427]], "relaxed_in": "r²SCAN+U (U = 2.7 eV on Mo)", "starting_structure": "a calculated one from the Alexandria database", "slab": {"atoms": 60, "thickness_A": 22.9, "surface_cell": {"a": 5.33, "b": 5.37, "gamma": 90.0}}}, "ground_state": {"method": "r²SCAN+U", "program": "dft", "energy_above_hull_meV_per_atom": 8, "magnetic_order": "ferromagnetic"}, "notes_on_the_results": {"notes": ["In HSE06 the crystal and the slab may have their open shells in different states, so its band edges are less sure.", "In the slab's middle, the orbitals that have a U started from the crystal's own filling. Near its faces they went on from a thinner slab's, which had started from that too. The free atoms were slightly shaken. Some or all of the outer Mo ions ended in another filling than the crystal's. The outer ions' other fillings weren't searched, and one may lie lower.", "Another cut of this face gives 1.5 J/m²."]}, "run_times": {"this_property": ["The learned potential PET-OMat, first guess at the structure, which DFT may not use (20 atoms): 9 s on 4 vCPUs (Intel Xeon).", "The learned potential PET-OMat, screening and relaxations of candidate slabs, 3 runs (at most 96 atoms): from 2.6 min (1 face) to 9.5 min (14 faces) on 16 vCPUs (AMD EPYC), summing to 15 min.", "r²SCAN+U relaxation in a fixed cell, 12 runs (spin-polarised): from 33 s (20 atoms, 60 k-points, 6 steps) to 4.5 min (60 atoms, 25 k-points, cell with vacuum, 8 steps) on 16 vCPUs, summing to 24 min.", "r²SCAN+U single point, 2 runs (20 atoms, 60 k-points, spin-polarised): 19 to 20 s each on 4 vCPUs (AMD EPYC).", "r²SCAN+U single point, 15 runs (spin-polarised): from 15 s (20 atoms, 4×4×4 k-mesh) to 2.1 min (60 atoms, 36 k-points, cell with vacuum) on 16 vCPUs (AMD EPYC), summing to 15 min.", "r²SCAN+U single point with band energies, 3 runs (60 atoms, spin-polarised, cell with vacuum): from 2.9 min (12 k-points, bands at 29 k-points) to 3.8 min (36 k-points, bands at 38 k-points) on 16 vCPUs (AMD EPYC), summing to 10 min.", "r²SCAN+U single point with band energies (20 atoms, 36 k-points, bands at 1 k-point, spin-polarised): 14 s on 4 vCPUs (AMD EPYC).", "HSE06 single point with band energies, 2 runs (20 atoms, 36 k-points, bands at 4 k-points, spin-polarised): 51 to 54 s each on 16 vCPUs (AMD EPYC).", "PBEsol+U single point, 2 runs (20 atoms, 12 k-points, spin-polarised): 9 to 10 s each on 4 vCPUs (AMD EPYC).", "PBEsol+U search for the lowest filling of the orbitals (20 atoms, 12 k-points, spin-polarised, light settings): 96 s on 4 vCPUs (AMD EPYC).", "HSE06 single point, 3 runs (40 atoms, spin-polarised, cell with vacuum): from 25 min (6 k-points) to 41 min (12 k-points) on 16 vCPUs, summing to 99 min.", "Together these used 44 vCPU-hours.", "These runs were for 5 cuts of its faces together."]}}